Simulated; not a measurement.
{"material": "amorphous Si₉₅Ti₅ oxide", "family": "silicate glasses and oxynitrides", "design": {"base": "Si", "second": "Ti", "second_percent": 5, "third": null, "third_percent": 0, "fourth": null, "fourth_percent": 0, "nitrogen": 0}, "nominal_atomic_percent": {"O": 66.67, "Si": 31.67, "Ti": 1.67}, "method": "One cell of this glass, which learned potentials quenched from the melt and DFT then relaxed. One cell's values scatter about the glass's. Springs kept the hot anions from pairing. So fast a quench leaves more disorder than a real glass has, and the composition may really crystallise or unmix. VASP then calculated the cells in r²SCAN+rVV10 at one k-point, without spin. A cell counts as relaxed if no force is over 0.15 eV/Å. A learned potential proposes how the ions follow a strain or a field, and directions in which it slides are pinned. That can leave one cell's modulus a fifth too high. The moduli are Voigt's averages, an upper bound. Neighbours are counted within 1.32 times the cation's usual distance to its three nearest anions, and their means are over the cations. The mean bond length averages each kind of bond's median. The formation energy is from the elements' crystals and molecules, whose runs had their own cutoff and k-meshes, with no correction. The electrons' responses are plain r²SCAN's. The spectrum is of independent electrons on a finer mesh, with the empty bands raised by HSE06's shift. Tauc's line is fitted where α is 30,000 to 100,000 per cm, and no gap is given where it ends well below the cells' lowest transitions. The index is at 633 nm, from ε∞ in a finite field, with that spectrum's dispersion.", "check_against_measurements": {"summary": "Against measurements on dense films and bulk glasses of oxides and oxynitrides, this method's mean error, and its root-mean-square error in a change, were: density 1% low and 5% (45 cases); Young's modulus 18% low and 21% (29 cases); index 1% high and 3% (34 cases); dielectric constant κ 3% low and 37% (76 cases); Tauc gap 13% low and 23% (31 cases, and 1 with no value). Over amorphous materials of all sorts, they were 1% high and 2% for 50 bond lengths, and 1% high and 13% for 53 coordination numbers. No formation energy or thermal conductivity was compared.", "properties": {"density": {"bar": "met", "least_change_taken_as_resolved": "12%"}, "Young's modulus": {"bar": "missed, with an error in a change of 21% (23% among films), against a bar of 11% and 64% for predicting no change", "least_change_taken_as_resolved": "26%"}, "refractive index": {"bar": "missed, with an error in a change of 4.1% among films, against a bar of 3.5% and 19% for predicting no change", "least_change_taken_as_resolved": "7%"}, "dielectric constant κ": {"bar": "missed, with an error in a change of 37% (45% among films), against a bar of 15% and 90% for predicting no change", "least_change_taken_as_resolved": "57%"}, "Tauc gap": {"bar": "missed, with an error in a change of 23%, against a bar of 9% and 39% for predicting no change", "least_change_taken_as_resolved": "26%"}, "mean bond length": {"bar": "missed, with an error in a change of 2.7% among films, against a bar of 2% and 22% for predicting no change", "least_change_taken_as_resolved": "4%"}, "mean coordination number": {"bar": "missed, with an error in a change of 13% (15% among films), against a bar of 10% and 69% for predicting no change", "least_change_taken_as_resolved": "17%"}}}, "atoms_in_the_cell": {"O": 66, "Si": 31, "Ti": 2}, "density_g_per_cm3": 2.177, "youngs_modulus_gpa": 61.986, "mean_coordination": 4.03, "mean_bond_length_angstrom": 1.632, "formation_energy_ev_per_atom": -2.992, "static_dielectric_constant": 3.898, "refractive_index": 1.473, "bulk_modulus_gpa": 40.488, "shear_modulus_gpa": 24.897, "electronic_dielectric_constant": 2.144, "hse06_gap_between_levels_at_gamma_ev": 5.526, "failures": [], "structure_from_the_learned_potential": {"cubic_cell_side_angstrom": 11.565, "positions_angstrom": {"O": [[1.295, 5.313, 7.04], [9.188, 2.517, 4.239], [2.526, 9.261, 5.706], [0.617, 2.596, 10.719], [3.27, 4.266, 5.541], [7.038, 0.501, 10.582], [2.713, 8.265, 3.21], [6.185, 7.236, 11.274], [8.052, 0.043, 3.914], [8.755, 11.446, 0.912], [6.01, 4.646, 6.666], [2.73, 10.355, 10.665], [2.326, 4.364, 3.117], [6.657, 10.667, 8.391], [5.226, 8.891, 9.529], [0.199, 9.684, 9.902], [7.372, 1.568, 8.253], [0.764, 8.572, 1.202], [2.687, 6.747, 5.271], [5.792, 4.731, 11.157], [2.253, 0.088, 6.69], [5.256, 3.527, 1.679], [2.843, 0.022, 4.128], [10.275, 2.077, 1.063], [2.49, 1.879, 9.084], [3.816, 5.902, 7.479], [2.149, 9.396, 8.284], [4.751, 9.319, 0.468], [0.261, 0.203, 5.036], [10.128, 4.119, 11.085], [1.608, 6.263, 1.229], [10.837, 4.172, 5.937], [3.16, 4.472, 0.555], [6.851, 6.712, 5.17], [9.289, 2.397, 6.829], [4.249, 0.314, 0.906], [6.185, 8.34, 7.126], [1.836, 2.261, 4.985], [9.892, 9.98, 4.716], [0.051, 0.624, 9.161], [11.275, 11.445, 0.155], [5.943, 5.892, 8.925], [11.113, 6.743, 11.098], [10.623, 5.255, 8.465], [8.512, 11.365, 6.482], [1.964, 1.708, 2.017], [10.616, 0.062, 2.731], [4.494, 3.592, 8.517], [6.041, 4.456, 4.065], [7.34, 9.329, 5.037], [7.303, 9.57, 11.183], [0.592, 9.675, 3.506], [8.181, 5.876, 10.273], [1.882, 7.825, 10.528], [4.151, 2.516, 3.724], [2.55, 10.365, 1.732], [9.381, 10.866, 10.012], [8.325, 4.608, 5.483], [6.749, 2.107, 3.069], [0.513, 3.989, 1.315], [0.39, 3.023, 8.075], [7.091, 1.778, 5.616], [4.915, 0.993, 8.982], [4.382, 10.204, 7.311], [4.838, 8.331, 4.807], [4.329, 2.59, 10.9]], "Si": [[10.995, 11.068, 10.167], [0.886, 2.024, 9.239], [5.07, 4.984, 7.927], [11.108, 10.773, 3.996], [2.721, 5.563, 6.342], [9.439, 3.442, 5.588], [1.639, 9.177, 2.417], [0.924, 7.301, 0.198], [1.924, 4.715, 1.572], [1.778, 9.306, 9.847], [5.887, 8.786, 11.014], [3.619, 10.481, 0.455], [6.802, 5.109, 5.352], [8.076, 1.332, 6.846], [2.808, 3.357, 4.3], [4.022, 2.286, 9.357], [4.621, 3.859, 0.263], [3.22, 8.168, 4.745], [11.186, 3.155, 0.288], [1.815, 0.639, 5.205], [5.576, 3.199, 3.182], [6.451, 0.549, 9.083], [5.595, 9.494, 8.083], [2.802, 10.157, 7.016], [8.418, 10.526, 5.076], [7.812, 1.615, 4.152], [6.565, 5.925, 10.413], [8.123, 10.962, 11.071], [10.236, 0.476, 1.246], [6.291, 8.185, 5.513], [11.55, 4.436, 7.393]], "Ti": [[9.99, 5.618, 10.161], [3.23, 0.791, 2.463]]}}, "structure_relaxed_by_dft": {"cubic_cell_side_angstrom": 11.554, "positions_angstrom": {"O": [[1.304, 5.302, 7.052], [9.193, 2.5, 4.226], [2.517, 9.266, 5.691], [0.62, 2.585, 10.713], [3.268, 4.267, 5.536], [7.019, 0.503, 10.578], [2.716, 8.266, 3.196], [6.161, 7.224, 11.269], [8.026, 0.034, 3.908], [8.742, 11.441, 0.924], [6.015, 4.627, 6.664], [2.718, 10.356, 10.652], [2.353, 4.361, 3.102], [6.659, 10.653, 8.386], [5.208, 8.896, 9.529], [0.198, 9.663, 9.899], [7.363, 1.574, 8.248], [0.77, 8.573, 1.185], [2.661, 6.746, 5.263], [5.817, 4.705, 11.171], [2.264, 0.107, 6.687], [5.202, 3.504, 1.691], [2.832, 0.026, 4.12], [10.27, 2.079, 1.066], [2.482, 1.866, 9.074], [3.826, 5.912, 7.459], [2.151, 9.396, 8.27], [4.73, 9.31, 0.48], [0.261, 0.196, 5.046], [10.131, 4.122, 11.061], [1.622, 6.264, 1.223], [10.842, 4.164, 5.924], [3.155, 4.47, 0.521], [6.834, 6.697, 5.167], [9.285, 2.394, 6.818], [4.239, 0.329, 0.892], [6.175, 8.319, 7.131], [1.825, 2.269, 4.979], [9.877, 9.969, 4.715], [0.046, 0.613, 9.156], [11.264, 11.425, 0.166], [5.928, 5.873, 8.933], [11.114, 6.737, 11.074], [10.605, 5.247, 8.452], [8.488, 11.356, 6.474], [2.002, 1.746, 2.036], [10.607, 0.078, 2.743], [4.469, 3.587, 8.495], [6.034, 4.448, 4.058], [7.319, 9.315, 5.038], [7.283, 9.562, 11.186], [0.587, 9.668, 3.494], [8.177, 5.885, 10.271], [1.903, 7.816, 10.513], [4.158, 2.499, 3.752], [2.548, 10.372, 1.732], [9.362, 10.857, 10.014], [8.324, 4.595, 5.465], [6.746, 2.101, 3.051], [0.521, 3.991, 1.314], [0.383, 3.012, 8.069], [7.085, 1.788, 5.602], [4.905, 0.983, 8.957], [4.386, 10.197, 7.292], [4.824, 8.319, 4.811], [4.339, 2.579, 10.876]], "Si": [[10.98, 11.047, 10.165], [0.88, 2.012, 9.231], [5.067, 4.976, 7.917], [11.095, 10.762, 4.0], [2.718, 5.563, 6.336], [9.444, 3.434, 5.571], [1.638, 9.179, 2.407], [0.935, 7.296, 0.189], [1.936, 4.714, 1.56], [1.78, 9.296, 9.831], [5.867, 8.775, 11.014], [3.607, 10.482, 0.452], [6.801, 5.095, 5.347], [8.064, 1.336, 6.839], [2.81, 3.353, 4.294], [4.013, 2.277, 9.335], [4.619, 3.845, 0.255], [3.206, 8.163, 4.737], [11.182, 3.156, 0.288], [1.811, 0.648, 5.205], [5.57, 3.187, 3.183], [6.443, 0.549, 9.074], [5.59, 9.484, 8.079], [2.804, 10.157, 7.003], [8.4, 10.509, 5.071], [7.809, 1.61, 4.137], [6.56, 5.912, 10.415], [8.105, 10.955, 11.074], [10.226, 0.478, 1.254], [6.277, 8.167, 5.516], [11.541, 4.426, 7.388]], "Ti": [[9.981, 5.62, 10.144], [3.26, 0.797, 2.469]]}}, "run_times": ["melt and quench on the learned potential PET-MAD-S 1.6 (with VASP's single points, to correct its pressure), 6 runs (99 atoms): 4,328 to 8,093 s each on 4 vCPUs (AMD EPYC).", "r²SCAN+rVV10 relaxation in VASP, 6 runs (99 atoms): 255 to 538 s each on 16 vCPUs (AMD EPYC, Intel Xeon).", "r²SCAN response to a field in VASP, 4 runs (99 atoms): 989 to 1,604 s each on 16 vCPUs (AMD EPYC).", "r²SCAN+rVV10 force constants in VASP, 4 runs (99 atoms): 414 to 915 s each on 16 vCPUs (AMD EPYC, Intel Xeon).", "r²SCAN+rVV10 elastic constants in VASP, 6 runs (99 atoms): 635 to 1,643 s each on 16 vCPUs (AMD EPYC, Intel Xeon).", "HSE06 levels in VASP, 4 runs (99 atoms): 116 to 182 s each on 16 vCPUs (AMD EPYC, Intel Xeon).", "r²SCAN optical spectrum in VASP, 4 runs (99 atoms): 381 to 632 s each on 16 vCPUs (AMD EPYC, Intel Xeon).", "r²SCAN response to a field in VASP (again, by damped steps, as the Born charges had missed their sum rule), 3 runs (99 atoms): 912 to 2,859 s each on 16 vCPUs (AMD EPYC, Intel Xeon)."]}